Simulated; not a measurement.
{"formula": "Hf5ZrN6", "space_group": "C2/m", "property": "band gap", "method": {"name": "HSE06, without phonons or spin–orbit coupling", "program": "dft", "known_error": "In our tests HSE06 closed several narrow gaps, of up to 0.3 eV, and an optical one of 0.75 eV. A zero can also be false where the real crystal has a lower symmetry."}, "notes": ["The calculation keeps the crystal's symmetry, so it could miss a gap that needs orbitals or charges to order, or atoms to pair."], "structure": {"cell": {"a": 5.557, "b": 9.625, "c": 5.554, "beta": 109.46}, "sites": [["Hf", "2a", 0, 0, 0], ["Hf", "4g", 0, 0.3347, 0], ["Hf", "4h", 0, 0.1659, 0.5], ["Zr", "2d", 0, 0.5, 0.5], ["N", "4i", 0.2449, 0, 0.7536], ["N", "8j", 0.2456, 0.1699, 0.246]], "relaxed_in": "r²SCAN", "starting_structure": "a calculated one from the Alexandria database"}, "values": {"band_gap_eV": 0.0}, "ground_state": {"method": "r²SCAN", "program": "dft", "energy_above_hull_meV_per_atom": 41, "band_gap_eV": 0.0, "band_gap_with_spin_orbit_eV": 0.0, "magnetic_order": "none"}, "run_times": {"this_property": ["HSE06 single point with band energies (12 atoms, 5×5×5 k-mesh, bands at 14 k-points): 4.8 min on 16 vCPUs (AMD EPYC)."]}}